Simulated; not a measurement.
{"formula": "Ca2IrGa6", "space_group": "C2/m", "property": "electric field gradients and quadrupole couplings", "method": {"name": "r²SCAN", "program": "dft", "known_error": "These runs use's own PAW data, which differ from the ground state's."}, "notes": ["The gradients are for atoms at rest. Vzz is the tensor's principal value of largest size. A coupling is the size of eQVzz/h, for the isotope's tabulated quadrupole moment Q (Stone, IAEA, INDC(NDS)-0833, 2021). A site's number counts its element's sites in the structure's order.", "Spin–orbit coupling is left out, which can move the gradients at and beside Ir. In our tests it moved some heavy elements' by next to nothing, and Bi's in Bi₂Se₃ by over half."], "caution": "Some of these results are doubtful; see the notes after them.", "values": {"sites": {"Ca": {"Vzz_1e21_V_per_m2": 0.99, "asymmetry": 0.57, "isotope": "43Ca", "quadrupole_coupling_size_MHz": 0.973, "highest_NQR_line_MHz": 0.201}, "Ir": {"Vzz_1e21_V_per_m2": 3.04, "asymmetry": 0.96, "Vzz_axis": "at 79° to its shortest bond (to Ga)", "isotope": "191Ir", "quadrupole_coupling_size_MHz": 60.0, "highest_NQR_line_MHz": 34.3}, "Ga1": {"Vzz_1e21_V_per_m2": -7.72, "asymmetry": 0.57, "isotope": "69Ga", "quadrupole_coupling_size_MHz": 31.9, "highest_NQR_line_MHz": 16.8}, "Ga2": {"Vzz_1e21_V_per_m2": -6.8, "asymmetry": 0.78, "isotope": "69Ga", "quadrupole_coupling_size_MHz": 28.1, "highest_NQR_line_MHz": 15.4}}}, "structure": {"cell": {"a": 10.078, "b": 5.736, "c": 6.025, "beta": 105.99}, "sites": [["Ca", "4i", 0.352, 0, 0.1439], ["Ir", "2a", 0, 0, 0], ["Ga", "4i", 0.1193, 0, 0.6823], ["Ga", "8j", 0.131, 0.2719, 0.3313]], "relaxed_in": "r²SCAN", "starting_structure": "a calculated one from the Alexandria database"}, "ground_state": {"method": "r²SCAN", "program": "dft", "energy_above_hull_meV_per_atom": 65, "magnetic_order": "none"}, "notes_on_the_results": {"notes": ["By Löwdin's projections in the DFT code, Ir's d orbitals hold 8.09 electrons, and dxy + dx²−y² − (dxz + dyz)/2 − dz² is +0.06, with z along the axis of Vzz. These counts move charge from anions to cations, so they compare only between sites with like neighbours, and to about 0.03 electron. A positive imbalance makes Vzz more positive, but uneven p orbitals, which aren't counted, often outweigh it.", "The gradient at Ir is less sure than the known error says.", "At Ca, Ga1 and Ga2, a coarser mesh of k-points may change the gradient by up to a quarter, or by 0.04 × 10²¹ V/m² where it is small.", "Where the asymmetry is near 1, Vzz's sign and axis say little."]}, "run_times": {"this_property": ["r²SCAN single point with electric field gradients (9 atoms, 2,352 k-points): 36 s on 16 vCPUs (Intel Xeon).", "r²SCAN single point with electric field gradients on a coarser k-mesh as a check (9 atoms, 1,089 k-points): 1.8 min on 4 vCPUs (Intel Xeon).", "r²SCAN single point (9 atoms, 540 k-points): 17 s on 16 vCPUs (AMD EPYC).", "Together these used 21 vCPU-minutes."]}}